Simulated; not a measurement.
{"formula": "RbH3P2O6", "space_group": "P-1", "property": "elastic stiffness", "method": {"name": "r²SCAN, from the stresses under strains of about 1% with the atoms relaxed, at 0 K", "program": "dft", "known_error": "In our tests of r²SCAN on semiconductors and insulators without moments, the bulk modulus was typically 6% from the measured one (167 crystals), and the shear modulus 4%, mostly too high (57)."}, "notes": ["The constants are the independent ones, in Voigt's notation, with x along a and y in the plane of a and b.", "The first three moduli are a polycrystal's, as Hill's means of Reuss's and Voigt's bounds, and they give the sound speeds and the Debye temperature. The hydrostatic bulk modulus is a single crystal's, in the limit of zero pressure. The minimum conductivity is Cahill's estimate of what vibrations alone would carry in the same solid fully disordered, at high temperature, and isn't the crystal's.", "An elastically stable crystal can still have unstable vibrations.", "The remaining notes are on the crystal's structure and ground state.", "The gap in r²SCAN is typically 20 to 30% too narrow, by our tests."], "structure": {"cell": {"a": 7.286, "b": 7.375, "c": 7.625, "alpha": 89.74, "beta": 64.16, "gamma": 62.88}, "sites": [["Rb", "2i", 0.0365, 0.3159, 0.2742], ["H", "2i", 0.1001, 0.8056, 0.2789], ["H", "2i", 0.3427, 0.2298, 0.8391], ["H", "2i", 0.4518, 0.7066, 0.6674], ["P", "2i", 0.3337, 0.0333, 0.63], ["P", "2i", 0.4657, 0.5672, 0.1461], ["O", "2i", 0.1326, 0.205, 0.6125], ["O", "2i", 0.2566, 0.8011, 0.2109], ["O", "2i", 0.3159, 0.4305, 0.8844], ["O", "2i", 0.3261, 0.8268, 0.6334], ["O", "2i", 0.3502, 0.0856, 0.8185], ["O", "2i", 0.3835, 0.447, 0.2943]], "relaxed_in": "r²SCAN", "starting_structure": "a calculated one from the Materials Project"}, "values": {"bulk_modulus_GPa": 21.1, "shear_modulus_GPa": 9.6, "young_modulus_GPa": 24.9, "poisson_ratio": 0.3, "elastically_stable": true, "elastic_constants_GPa": {"C11": 41.2, "C12": 11.9, "C13": 16.2, "C22": 37.1, "C23": 14.3, "C33": 30.1, "C44": 6.3, "C55": 12.1, "C66": 13.5, "C14": 1.2, "C15": -5.6, "C16": -3.0, "C24": -4.3, "C25": 2.5, "C26": -1.2, "C34": -0.7, "C35": -0.6, "C36": -0.4, "C45": 0.8, "C46": -0.8, "C56": 4.2}, "density_g_per_cm3": 2.57, "hydrostatic_bulk_modulus_GPa": 20.7, "bulk_modulus_bounds_GPa": [20.7, 21.5], "shear_modulus_bounds_GPa": [8.4, 10.8], "universal_anisotropy_index": 1.5, "bulk_over_shear_modulus": 2.2, "young_moduli_along_x_y_z_GPa": [27.9, 24.8, 20.9], "linear_compressibilities_along_x_y_z_per_TPa": [11.8, 17.5, 18.9], "longitudinal_sound_speed_km_per_s": 3.63, "transverse_sound_speed_km_per_s": 1.93, "mean_sound_speed_km_per_s": 2.16, "debye_temperature_K": 271, "minimum_lattice_thermal_conductivity_W_per_m_K": 0.74}, "ground_state": {"method": "r²SCAN", "program": "dft", "energy_above_hull_meV_per_atom": 42, "magnetic_order": "none"}, "run_times": {"this_property": ["r²SCAN relaxation in a fixed cell for the elastic constants, 13 runs (24 atoms, 4×4×4 k-mesh): from 21 s (7 steps) to 39 s (9 steps) on 16 vCPUs (AMD EPYC), summing to 6.3 min."]}}